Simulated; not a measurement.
{"formula": "Tl(NH3)2F", "space_group": "C2/c", "property": "relaxed structure and formation energy", "method": {"name": "r²SCAN+rVV10", "program": "our DFT code", "known_error": "On molecular and organic crystals with hydrogen in our tests, none with a Hubbard U, it put 14 formation energies 0.1 eV per atom below their measured enthalpies, and made volumes 5% too small, on average. Its competing phases and elements may have used any of our builds. Put on one zero, their energies agreed within 0.13 meV per atom in nine of ten, but about one magnetic run in fifty ended in another state."}, "notes": ["The values with spin–orbit coupling rest on a further run, with no atom moved. All the others leave it out. In our tests on six compounds, our DFT code and VASP differed by 0.01 eV per atom on average in the coupling's effect on the formation energy.", "The hull is built from a list of measured and predicted phases of these elements, in the same method. Most of those were relaxed by a learned potential and then loosely by DFT, which in a few left the potential's cell as it was.", "Without spin–orbit coupling, which lowers free atoms of Tl, Pb, Bi and Po, the cohesive energy is too high.", "The formation energy leaves out zero-point energy, which matters with so much hydrogen, and in our tests those of compounds rich in N–H bonds lay 0.06 to 0.19 eV per atom below their measured enthalpies.", "A label such as H1 counts that element's sites, in the structure's order.", "The formation energy is relative to hcp Tl, N₂ molecules, H₂ molecules and F₂ molecules.", "Our list of phases has no other structure of this formula, so none was compared.", "Without spin–orbit coupling, the gap in r²SCAN+rVV10 of a halide of Tl or Pb is typically about 10% too narrow.", "With spin–orbit coupling a gap in r²SCAN+rVV10 is usually too narrow, so it needn't be nearer the real one than the gap without."], "values": {"formation_energy_eV_per_atom": -0.643, "energy_above_hull_meV_per_atom": 33, "cohesive_energy_eV_per_atom": 3.33, "band_gap_eV": 3.51, "gap_is_direct": false, "least_direct_gap_eV": 3.52, "density_g_per_cm3": 4.11, "volume_Å3_per_atom": 10.4, "magnetic_order": "none", "formation_energy_with_spin_orbit_eV_per_atom": -0.628, "band_gap_with_spin_orbit_eV": 3.39, "least_direct_gap_with_spin_orbit_eV": 3.4, "dimensions_of_bonding": 1, "is_polar": false, "nearest_neighbours_Å": {"N–H": 1.01, "H–F": 1.87, "Tl–N": 2.59}, "neighbours": {"Tl": "2 N at 2.59 Å and 2 F at 2.73 Å [TlN₂F₂, all to one side, with angles of 63, 81, 89 and 143°]", "N": "3 H (1 at 1.01 and 2 at 1.02 Å) and 1 Tl at 2.59 Å", "H1": "1 N at 1.02 Å, facing 1 F at 1.89 Å (N–H···F 144°)", "H2": "1 N at 1.01 Å, facing 1 N at 2.73 Å (N–H···N 147°)", "H3": "1 N at 1.02 Å, facing 1 F at 1.87 Å (N–H···F 167°)", "F": "4 H (2 at 1.87 and 2 at 1.89 Å) (bonded to other atoms) and 2 Tl at 2.73 Å (Tl–F–Tl 143°)"}, "shortest_distances_of_other_pairs_Å": {"Tl–Tl": 3.97}, "lowest_mixture_of_other_formulas": [{"formula": "NH4F·NH3", "space_group": "Pca2_1", "share_of_atoms": 0.857, "formation_energy_eV_per_atom": -0.725, "structure_is_from": "the Materials Project"}, {"formula": "Tl", "share_of_atoms": 0.086}, {"formula": "N2", "space_group": "P4_2/mnm", "share_of_atoms": 0.029, "formation_energy_eV_per_atom": -0.047, "structure_is_from": "the Materials Project"}, {"formula": "TlF", "space_group": "Pbcm", "share_of_atoms": 0.029, "formation_energy_eV_per_atom": -1.889, "structure_is_from": "the Materials Project"}], "energy_above_that_mixture_meV_per_atom": 33}, "structure": {"cell": {"a": 8.597, "b": 9.502, "c": 5.174, "beta": 100.18}, "sites": [["Tl", "4e", 0, 0.1583, 0.25], ["N", "8f", 0.1856, 0.3666, 0.1913], ["H", "8f", 0.1327, 0.3607, 0.9986], ["H", "8f", 0.1749, 0.4652, 0.2605], ["H", "8f", 0.1973, 0.1595, 0.7895], ["F", "4e", 0, 0.7514, 0.25]], "relaxed_in": "r²SCAN+rVV10", "before_relaxation": {"source": "a calculated one from the Alexandria database", "space_group": "C2/c", "cell": {"a": 8.827, "b": 9.719, "c": 5.581, "beta": 103.7}, "sites": [["Tl", "4e", 0, 0.1736, 0.25], ["N", "8f", 0.1867, 0.3721, 0.1715], ["H", "8f", 0.1317, 0.3581, 0.9886], ["H", "8f", 0.1776, 0.4723, 0.2204], ["H", "8f", 0.1972, 0.1551, 0.7998], ["F", "4e", 0, 0.7577, 0.25]]}}, "notes_on_the_results": {"notes": ["DFT reaches this structure both by itself and after a learned potential has taken the relaxation's first steps. No distortion of lower symmetry was looked for, except any that an order of spins or orbitals brings, so the crystal may be unstable against one.", "Through its 2 N and 2 F, Tl shares corners with 2 Tl (Tl–F–Tl 143°).", "The strongest bonds, judged by their lengths, form chains, and the shortest contact between those is H–F at 1.87 Å. Between atoms other than H it is N–F at 2.88 Å.", "No moments survive from a start with parallel spins.", "The band gap is indirect, from a point near k = (0.12, 1, −0.18) to the zone-boundary point k = (0, 1, 0). At their nearest, the two edges' k-points lie 0.22 Å⁻¹ apart. The least direct gap lies at the zone-boundary point k = (0, 1, 0). Here k is in the reciprocal axes of the conventional cell."]}, "run_times": {"relaxation_and_ground_state": ["The learned potential PET-MAD, first guess at the structure, which DFT may not use (20 atoms): 13 s on 4 vCPUs (Intel Xeon).", "Our DFT code, r²SCAN+rVV10 single point, 2 runs (20 atoms, 48 k-points, spin-polarised): 5 to 6 s each on 16 vCPUs (Intel Xeon).", "Our DFT code, r²SCAN+rVV10 single point (20 atoms, 30 k-points): 7 s on 4 vCPUs (Intel Xeon).", "Our DFT code, r²SCAN+rVV10 relaxation, 4 runs (20 atoms): from 6 s (30 k-points, 8 steps) to 11 s (48 k-points, 13 steps) on 16 vCPUs (Intel Xeon), summing to 32 s.", "Our DFT code, r²SCAN+rVV10 single point with band energies (20 atoms, 48 k-points, bands at 91 k-points): 6 s on 16 vCPUs (Intel Xeon).", "Our DFT code, r²SCAN+rVV10 single point with band energies (20 atoms, 48 k-points, bands at 6 k-points): 8 s on 4 vCPUs (Intel Xeon).", "Our DFT code, r²SCAN+rVV10+SOC single point with band energies, 2 runs (20 atoms, 30 k-points): 4 s (bands at 10 k-points) and 8 s (with a search for the band edges over many further k-points) on 16 vCPUs (Intel Xeon).", "Together these used 18 vCPU-minutes."]}}